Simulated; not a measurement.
{"formula": "Pd5As", "space_group": "C2/m", "property": "orbital make-up of the electronic states", "method": {"name": "r²SCAN, with Löwdin's projections of the states", "program": "our DFT code", "known_error": "In our tests on 61 crystals, our DFT code and VASP agreed within 0.05 eV on a centre and 1 point on a share nine times in ten, but another choice of orbitals often changes a share by 10 to 60% of itself, and typically moves a centre by 0.1 eV, or by 0.3 for an early metal's d and 0.7 for a metal's p."}, "notes": ["Our DFT code projects the states on free atoms' orbitals, made orthogonal by Löwdin's method, and our own script averages over energy, so counts and shares are approximate.", "A shell's centre is the mean energy of the middle 80% of its filled states, over all its element's atoms, and its marks are the means around their 10% and 90% points. Its count includes its share of the bonds, so a formally empty shell has one too.", "Energies are from the Fermi level, and states are counted down to −12 eV, or −17 for As 4s and As 4p. A shell may have gaps between its marks, so its centre is a mean and needn't be a level. Weight in a distant band can pull a mark far out, and the centre too.", "Densities of states are of both spins, and are converged to about 5%, except beside narrow peaks and in dips. Those at the Fermi level are averaged over about 0.1 eV, so beside a steep edge they take in its tail.", "The rest of the states lies in shells that aren't named, such as most elements' outer s, or in no orbital, as between the atoms. Most metals' empty p shells aren't projected on, so their neighbours' counts and shares take in part of that weight.", "The remaining notes are on the crystal's structure and ground state.", "A measured crystal that otherwise matches it is reported with a distortion to a lower symmetry, which the calculated one lacks."], "values": {"filled_shells": {"Pd 4d": {"electrons_per_atom": 9.3, "centre_eV": -2.68, "lower_mark_eV": -4.8, "upper_mark_eV": -0.8}, "As 4s": {"electrons_per_atom": 1.6, "centre_eV": -12.18, "lower_mark_eV": -12.8, "upper_mark_eV": -4.8}, "As 4p": {"electrons_per_atom": 3.3, "centre_eV": -5.15, "lower_mark_eV": -6.5, "upper_mark_eV": -1.5}}, "states_at_the_fermi_level_per_eV_per_atom": 0.49, "mean_states_per_eV_per_atom_in_ranges_from_the_fermi_level": {"−1.5 to 0 eV": 1.34, "−0.3 to 0 eV": 0.59, "0 to 0.3 eV": 0.43, "0 to 1.5 eV": 0.38}, "shares_at_the_fermi_level_percent": {"Pd 4d": 72, "As 4p": 13, "As 4s": 3, "the rest": 12}, "states_at_the_fermi_level_per_eV_per_atom_of_its_element": {"Pd 4d": 0.43, "As 4s": 0.085, "As 4p": 0.4}}, "structure": {"cell": {"a": 5.557, "b": 7.755, "c": 8.516, "beta": 98.82}, "sites": [["Pd", "4g", 0, 0.1832, 0], ["Pd", "4i", 0.2567, 0, 0.5065], ["Pd", "4i", 0.3572, 0, 0.8522], ["Pd", "8j", 0.0372, 0.239, 0.6742], ["As", "4i", 0.2274, 0, 0.2137]], "relaxed_in": "r²SCAN", "starting_structure": "a measured one from the Crystallography Open Database"}, "ground_state": {"method": "r²SCAN", "program": "our DFT code", "energy_above_hull_meV_per_atom": 0, "magnetic_order": "none"}, "notes_on_the_results": {"notes": ["Within 1.5 eV of the Fermi level the density of states, per eV and atom and averaged over about 0.1 eV, is highest (1.80) at −1.30 eV. Within 1.5 eV of the Fermi level it is lowest (0.29) at the upper end of that range.", "The remaining notes are on the crystal's structure and ground state.", "The crystal's relaxation began in space group C2 with 12 atoms in the primitive cell, and ended within 0.03 Å of the higher symmetry of space group C2/m."]}, "run_times": {"this_property": ["Our DFT code, r²SCAN single point with density of states (12 atoms, 320 k-points, 1,800-point k-mesh for the density of states): 38 s on 16 vCPUs (AMD EPYC)."]}}